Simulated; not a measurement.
{"formula": "CaNiIn", "space_group": "C2/m", "property": "plasma frequency and Fermi velocity", "method": {"name": "r²SCAN", "program": "The DFT code and BoltzTraP2 26.3.1", "known_error": "In our tests on 28 metals, its plasma frequencies missed the measured ones by 13% in the median and were mostly too high, most of all in the magnets Fe and FeSn, at 1.7 and 2.6 times the measured."}, "notes": ["BoltzTraP2 interpolated the bands from 1313 irreducible k-points. The sums over the Fermi surface are at 300 K, without spin–orbit coupling. The plasma frequency is Drude's, unscreened. All electrons are taken to have one mean free path λ, which isn't calculated. Correlations that make electrons heavier are left out."], "structure": {"cell": {"a": 12.283, "b": 4.163, "c": 5.249, "beta": 102.11}, "sites": [["Ca", "4i", 0.1267, 0, 0.3199], ["Ni", "4i", 0.2165, 0, 0.8897], ["In", "4i", 0.4118, 0, 0.2067]], "relaxed_in": "r²SCAN", "starting_structure": "a calculated one from the Alexandria database"}, "values": {"plasma_frequency_eV": 3.78, "rms_fermi_velocity_1e5_m_per_s": 5.03, "resistivity_times_mean_free_path_1e-16_ohm_m2": 18.9, "lowest_plasma_frequency_eV": 2.72, "highest_plasma_frequency_eV": 4.52, "resistivity_times_mean_free_path_along_best_axis_1e-16_ohm_m2": 13.5, "resistivity_times_mean_free_path_along_worst_axis_1e-16_ohm_m2": 29.1}, "ground_state": {"method": "r²SCAN", "program": "dft", "energy_above_hull_meV_per_atom": 22, "magnetic_order": "none"}, "notes_on_the_results": {"notes": ["The plasma frequency is 4.52 eV along b, 3.86 at 6° from the normal to the bc plane and 2.72 at 6° from c, with a root mean square of 3.78. On their own k-mesh, these sums have 0.47 states per eV and atom at the Fermi level.", "The resistivity times λ is 13.5 × 10⁻¹⁶ Ω m² along b, 19.8 at 8° from the normal to the bc plane and 29.1 at 8° from c, with a harmonic mean of 18.9."]}, "run_times": {"this_property": ["r²SCAN single point with band energies, 5 runs (6 atoms, 384 k-points): from 8 s (bands at 165 k-points) to 18 s (bands at 1,313 k-points) on 16 vCPUs (AMD EPYC), summing to 52 s.", "BoltzTraP2, band interpolation and Boltzmann transport, 3 runs (6 atoms, 4 bands): from 4 s (165 irreducible k-points) to 11 s (1,313 irreducible k-points) on 4 vCPUs (AMD EPYC), summing to 20 s.", "Together these used 15 vCPU-minutes."]}}